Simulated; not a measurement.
{"formula": "NdCr2Si2", "space_group": "I4/mmm", "property": "magnetic ground state among collinear orders", "method": {"name": "r²SCAN", "program": "our DFT code", "known_error": "On metals of V to Ni other than oxides and halides in our tests, it told rightly whether a magnet has a net moment or is an antiferromagnet in 82 of 96, made strong magnets' net moments 14% too large on average, and gave moments to 13 of 22 that have no magnetic order. Its competing phases and elements may have used one too. Put on one zero, their energies agreed within 0.13 meV per atom in nine of ten, but about one magnetic run in fifty ended in another state."}, "notes": ["The moments are spins alone, and a site's is that within a sphere whose radius is about 0.4 of its atom's shortest bond.", "Nd is calculated as trivalent, with its 4f electrons held in the core, so their moment and levels are left out. Its PAW file is pslibrary's, regenerated with an added f projector that was set by agreement with VASP.", "r²SCAN can give a metal moments that are too large, or that the real one lacks, and can choose the wrong order.", "r²SCAN's large moments on Cr made several metals' volumes over 5% too large in our tests."], "caution": "Some of these results are doubtful; see the notes after them.", "structure": {"cell": {"a": 4.082, "c": 10.768}, "sites": [["Nd", "2a", 0, 0, 0], ["Cr", "4d", 0, 0.5, 0.25], ["Si", "4e", 0, 0, 0.3865]], "relaxed_in": "r²SCAN", "starting_structure": "a calculated one from the Materials Project"}, "values": {"magnetic_order_without_4f_moments": "antiferromagnetic", "kind_of_order_is_decided_in_this_method": true, "net_moment_without_4f_moments_μB_per_formula_unit": 0.0, "site_moments_without_4f_moments_μB": {"Cr": [3.04, -3.04]}, "list_of_orders": [{"order": "the ground state's order (spins opposed in all of the Cr–Cr pairs at 2.92 Å and all at 5.37 Å)", "energy_meV_per_magnetic_atom": -295}, {"order": "spins opposed in all of the Cr–Cr pairs at 2.92 Å and none at 5.37 Å", "energy_meV_per_magnetic_atom": -134}, {"order": "spins opposed in half of the Cr–Cr pairs at 2.92 Å and none at 5.37 Å", "energy_meV_per_magnetic_atom": -82}, {"order": "spins opposed in half of the Cr–Cr pairs at 2.92 Å and half at 5.37 Å", "energy_meV_per_magnetic_atom": -37}, {"order": "parallel spins", "energy_meV_per_magnetic_atom": 0}]}, "ground_state": {"method": "r²SCAN", "program": "our DFT code", "energy_above_hull_meV_per_atom": 0}, "notes_on_the_results": {"notes": ["By their coarse meshes of k-points, the list's energies can be several meV off.", "Spins are opposed in all of the Cr–Cr pairs at 2.89 Å and in none at 4.08 Å. The spins form alternating (101) layers, 1.9 Å apart.", "This is the lowest state found from eight collinear starts. The list's distances and energies, per Cr, are from rougher runs with fewer k-points, on the structure relaxed from parallel spins. With the two compared states relaxed and with the full k-points, this state lies 305 meV per Cr below parallel spins. The list leaves out further states, from −23 up."]}}